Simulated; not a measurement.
{"series": "on α-cristobalite SiO₂(101) with 4.9 single silanols per nm²: first MMe₃ binds at O–H and loses Me as CH₄; and in this step the grafted group loses Me as CH₄ to another O–H", "what_changes": "the central atom M", "about": "These values are gathered from the members' own records, and the series may have further members that aren't given here. A pair of members is compared in the methods that have both. The methods disagree on it if two put it in opposite orders, each by more than any stated margin, and it's otherwise too close to tell if one is within that margin. Signs are counted likewise. A percentage is null where the mean size is within the margin. Agreement between methods doesn't show that they're right.", "quantities": [{"quantity": "the barrier from the lowest earlier minimum on the surface to the saddle, in eV", "methods_and_checks": ["Plane-wave PAW DFT on slabs in VASP 6.6.1, with no zero-point terms. A learned potential proposed the structures, r²SCAN+rVV10 converged them, and any other method is a single point on those. This sort of step missed our check against measurements. Against 4 measured apparent activation energies, of silanes with silica's OH and of water with Al–CH₃, with zero-point terms added, r²SCAN+rVV10 was off by 0.27 eV on average (31% of their mean size), and too low in 2. On the same structures the error was 0.26 eV (30%) in HSE06-D3(BJ), 0.28 eV (33%) in rev-vdW-DF2, 0.48 eV (56%) in RPBE. Of 5 differences over 0.3 eV between those cases, r²SCAN+rVV10 had the right sign in 3, and was off by 0.45 eV (55%) on average. One reference was measured in supercritical CO₂, and one is our slope through two measured rates. No barrier of a metal precursor, or on a nitride, was checked. As a rough test of energies, one molecule's ligand exchanges in r²SCAN+rVV10 released this share of a whole cycle's measured heat, which includes the film's condensation: 72% for Al₂O₃. These checks, and any counts of repeated searches, are from calculations in our DFT code, another code. On our DFT code's structures for 81 cases, VASP's barriers and energies differed from that code's by a mean 0.016 eV in r²SCAN+rVV10 (1.4% of their mean size), by 0.009 eV or less in HSE06-D3(BJ) and RPBE (under 1%), and by 0.031 eV in rev-vdW-DF2 (3%). In the 38 quickest of 64 cases that were repeated whole, r²SCAN+rVV10's values differed by a median 0.013 eV (1%). But three of those searches ended with another path or site, and had values up to fourfold, or 1.5 eV, apart. RPBE has no dispersion term, so can put a state that dispersion binds, as it does a large adsorbed molecule, far too high. The methods' agreement is therefore also counted without it. A value “on a cluster” is a hybrid's on the slab, corrected to the named method on a cluster that is cut from it, and so isn't independent of that hybrid's."], "members": [{"member": "Al", "r²SCAN+rVV10": 0.58, "CCSD(T) on a cluster": 0.75, "HSE06-D3(BJ)": 0.61, "rev-vdW-DF2": 0.56, "RPBE": 0.56, "ωB97M-V on a cluster": 0.72}, {"member": "Ga", "r²SCAN+rVV10": 1.09, "CCSD(T) on a cluster": 1.24, "HSE06-D3(BJ)": 1.09, "rev-vdW-DF2": 1.1, "RPBE": 1.04, "ωB97M-V on a cluster": 1.23}, {"member": "In", "r²SCAN+rVV10": 1.03, "CCSD(T) on a cluster": 1.21, "HSE06-D3(BJ)": 1.08, "rev-vdW-DF2": 1.03, "RPBE": 0.95, "ωB97M-V on a cluster": 1.21}], "agreement": {"margin": 0.03, "all methods but CCSD(T) on a cluster and RPBE and ωB97M-V on a cluster": {"on_each_member's_sign": {"agree": 3, "disagree": 0}, "on_each_pair's_order": {"agree": 2, "disagree": 0, "too_close_to_tell": 1}}, "all methods": {"on_each_member's_sign": {"agree": 3, "disagree": 0}, "on_each_pair's_order": {"agree": 2, "disagree": 0, "too_close_to_tell": 1}}, "HSE06-D3(BJ) against r²SCAN+rVV10": {"on_each_member's_sign": {"agree": 3, "disagree": 0}, "on_each_pair's_order": {"agree": 2, "disagree": 0, "too_close_to_tell": 1}, "mean_difference": 0.0267, "mean_absolute_difference_as_percent_of_the_mean_size": 3.0, "mean_absolute_difference_in_changes_between_members_as_percent_of_their_mean_size": 9.8}, "rev-vdW-DF2 against r²SCAN+rVV10": {"on_each_member's_sign": {"agree": 3, "disagree": 0}, "on_each_pair's_order": {"agree": 3, "disagree": 0}, "mean_difference": -0.00333, "mean_absolute_difference_as_percent_of_the_mean_size": 1.1, "mean_absolute_difference_in_changes_between_members_as_percent_of_their_mean_size": 5.9}, "CCSD(T) on a cluster against r²SCAN+rVV10": {"on_each_member's_sign": {"agree": 3, "disagree": 0}, "on_each_pair's_order": {"agree": 2, "disagree": 0, "too_close_to_tell": 1}, "mean_difference": 0.167, "mean_absolute_difference_as_percent_of_the_mean_size": 18.5, "mean_absolute_difference_in_changes_between_members_as_percent_of_their_mean_size": 5.9}, "RPBE against r²SCAN+rVV10": {"on_each_member's_sign": {"agree": 3, "disagree": 0}, "on_each_pair's_order": {"agree": 3, "disagree": 0}, "mean_difference": -0.05, "mean_absolute_difference_as_percent_of_the_mean_size": 5.6, "mean_absolute_difference_in_changes_between_members_as_percent_of_their_mean_size": 11.8}, "ωB97M-V on a cluster against r²SCAN+rVV10": {"on_each_member's_sign": {"agree": 3, "disagree": 0}, "on_each_pair's_order": {"agree": 2, "disagree": 0, "too_close_to_tell": 1}, "mean_difference": 0.153, "mean_absolute_difference_as_percent_of_the_mean_size": 17.0, "mean_absolute_difference_in_changes_between_members_as_percent_of_their_mean_size": 7.8}}}, {"quantity": "the largest rise on the whole way from the reactants to the products, any desorption included, in eV", "methods_and_checks": ["Plane-wave PAW DFT on slabs in VASP 6.6.1, with no zero-point terms. A learned potential proposed the structures, r²SCAN+rVV10 converged them, and any other method is a single point on those. This sort of step missed our check against measurements. Against 4 measured apparent activation energies, of silanes with silica's OH and of water with Al–CH₃, with zero-point terms added, r²SCAN+rVV10 was off by 0.27 eV on average (31% of their mean size), and too low in 2. On the same structures the error was 0.26 eV (30%) in HSE06-D3(BJ), 0.28 eV (33%) in rev-vdW-DF2, 0.48 eV (56%) in RPBE. Of 5 differences over 0.3 eV between those cases, r²SCAN+rVV10 had the right sign in 3, and was off by 0.45 eV (55%) on average. One reference was measured in supercritical CO₂, and one is our slope through two measured rates. No barrier of a metal precursor, or on a nitride, was checked. As a rough test of energies, one molecule's ligand exchanges in r²SCAN+rVV10 released this share of a whole cycle's measured heat, which includes the film's condensation: 72% for Al₂O₃. These checks, and any counts of repeated searches, are from calculations in our DFT code, another code. On our DFT code's structures for 81 cases, VASP's barriers and energies differed from that code's by a mean 0.016 eV in r²SCAN+rVV10 (1.4% of their mean size), by 0.009 eV or less in HSE06-D3(BJ) and RPBE (under 1%), and by 0.031 eV in rev-vdW-DF2 (3%). In the 38 quickest of 64 cases that were repeated whole, r²SCAN+rVV10's values differed by a median 0.013 eV (1%). But three of those searches ended with another path or site, and had values up to fourfold, or 1.5 eV, apart. RPBE has no dispersion term, so can put a state that dispersion binds, as it does a large adsorbed molecule, far too high. The methods' agreement is therefore also counted without it. A value “on a cluster” is a hybrid's on the slab, corrected to the named method on a cluster that is cut from it, and so isn't independent of that hybrid's."], "members": [{"member": "Al", "r²SCAN+rVV10": 0.58, "CCSD(T) on a cluster": 0.75, "HSE06-D3(BJ)": 0.61, "rev-vdW-DF2": 0.56, "RPBE": 0.56, "ωB97M-V on a cluster": 0.72}, {"member": "Ga", "r²SCAN+rVV10": 1.09, "CCSD(T) on a cluster": 1.24, "HSE06-D3(BJ)": 1.09, "rev-vdW-DF2": 1.1, "RPBE": 1.04, "ωB97M-V on a cluster": 1.23}, {"member": "In", "r²SCAN+rVV10": 1.03, "CCSD(T) on a cluster": 1.21, "HSE06-D3(BJ)": 1.08, "rev-vdW-DF2": 1.03, "RPBE": 0.95, "ωB97M-V on a cluster": 1.21}], "agreement": {"margin": 0.03, "all methods but CCSD(T) on a cluster and RPBE and ωB97M-V on a cluster": {"on_each_member's_sign": {"agree": 3, "disagree": 0}, "on_each_pair's_order": {"agree": 2, "disagree": 0, "too_close_to_tell": 1}}, "all methods": {"on_each_member's_sign": {"agree": 3, "disagree": 0}, "on_each_pair's_order": {"agree": 2, "disagree": 0, "too_close_to_tell": 1}}, "HSE06-D3(BJ) against r²SCAN+rVV10": {"on_each_member's_sign": {"agree": 3, "disagree": 0}, "on_each_pair's_order": {"agree": 2, "disagree": 0, "too_close_to_tell": 1}, "mean_difference": 0.0267, "mean_absolute_difference_as_percent_of_the_mean_size": 3.0, "mean_absolute_difference_in_changes_between_members_as_percent_of_their_mean_size": 9.8}, "rev-vdW-DF2 against r²SCAN+rVV10": {"on_each_member's_sign": {"agree": 3, "disagree": 0}, "on_each_pair's_order": {"agree": 3, "disagree": 0}, "mean_difference": -0.00333, "mean_absolute_difference_as_percent_of_the_mean_size": 1.1, "mean_absolute_difference_in_changes_between_members_as_percent_of_their_mean_size": 5.9}, "CCSD(T) on a cluster against r²SCAN+rVV10": {"on_each_member's_sign": {"agree": 3, "disagree": 0}, "on_each_pair's_order": {"agree": 2, "disagree": 0, "too_close_to_tell": 1}, "mean_difference": 0.167, "mean_absolute_difference_as_percent_of_the_mean_size": 18.5, "mean_absolute_difference_in_changes_between_members_as_percent_of_their_mean_size": 5.9}, "RPBE against r²SCAN+rVV10": {"on_each_member's_sign": {"agree": 3, "disagree": 0}, "on_each_pair's_order": {"agree": 3, "disagree": 0}, "mean_difference": -0.05, "mean_absolute_difference_as_percent_of_the_mean_size": 5.6, "mean_absolute_difference_in_changes_between_members_as_percent_of_their_mean_size": 11.8}, "ωB97M-V on a cluster against r²SCAN+rVV10": {"on_each_member's_sign": {"agree": 3, "disagree": 0}, "on_each_pair's_order": {"agree": 2, "disagree": 0, "too_close_to_tell": 1}, "mean_difference": 0.153, "mean_absolute_difference_as_percent_of_the_mean_size": 17.0, "mean_absolute_difference_in_changes_between_members_as_percent_of_their_mean_size": 7.8}}}, {"quantity": "the reaction energy, in eV", "methods_and_checks": ["Plane-wave PAW DFT on slabs in VASP 6.6.1, with no zero-point terms. A learned potential proposed the structures, r²SCAN+rVV10 converged them, and any other method is a single point on those. This sort of step missed our check against measurements. Against 4 measured apparent activation energies, of silanes with silica's OH and of water with Al–CH₃, with zero-point terms added, r²SCAN+rVV10 was off by 0.27 eV on average (31% of their mean size), and too low in 2. On the same structures the error was 0.26 eV (30%) in HSE06-D3(BJ), 0.28 eV (33%) in rev-vdW-DF2, 0.48 eV (56%) in RPBE. Of 5 differences over 0.3 eV between those cases, r²SCAN+rVV10 had the right sign in 3, and was off by 0.45 eV (55%) on average. One reference was measured in supercritical CO₂, and one is our slope through two measured rates. No barrier of a metal precursor, or on a nitride, was checked. As a rough test of energies, one molecule's ligand exchanges in r²SCAN+rVV10 released this share of a whole cycle's measured heat, which includes the film's condensation: 72% for Al₂O₃. These checks, and any counts of repeated searches, are from calculations in our DFT code, another code. On our DFT code's structures for 81 cases, VASP's barriers and energies differed from that code's by a mean 0.016 eV in r²SCAN+rVV10 (1.4% of their mean size), by 0.009 eV or less in HSE06-D3(BJ) and RPBE (under 1%), and by 0.031 eV in rev-vdW-DF2 (3%). In the 38 quickest of 64 cases that were repeated whole, r²SCAN+rVV10's values differed by a median 0.013 eV (1%). But three of those searches ended with another path or site, and had values up to fourfold, or 1.5 eV, apart. RPBE has no dispersion term, so can put a state that dispersion binds, as it does a large adsorbed molecule, far too high. The methods' agreement is therefore also counted without it. A value “on a cluster” is a hybrid's on the slab, corrected to the named method on a cluster that is cut from it, and so isn't independent of that hybrid's."], "members": [{"member": "Al", "note": "In RPBE another of its products lies lower.", "r²SCAN+rVV10": -0.82, "HSE06-D3(BJ)": -0.76, "rev-vdW-DF2": -0.87, "RPBE": -1.09}, {"member": "Ga", "r²SCAN+rVV10": -0.26, "HSE06-D3(BJ)": -0.25, "rev-vdW-DF2": -0.28, "RPBE": -0.59}, {"member": "In", "r²SCAN+rVV10": -0.3, "HSE06-D3(BJ)": -0.23, "rev-vdW-DF2": -0.26, "RPBE": -0.59}], "agreement": {"margin": 0.03, "all methods but RPBE": {"on_each_member's_sign": {"agree": 3, "disagree": 0}, "on_each_pair's_order": {"agree": 2, "disagree": 0, "too_close_to_tell": 1}}, "all methods": {"on_each_member's_sign": {"agree": 3, "disagree": 0}, "on_each_pair's_order": {"agree": 2, "disagree": 0, "too_close_to_tell": 1}}, "HSE06-D3(BJ) against r²SCAN+rVV10": {"on_each_member's_sign": {"agree": 3, "disagree": 0}, "on_each_pair's_order": {"agree": 2, "disagree": 0, "too_close_to_tell": 1}, "mean_difference": 0.0467, "mean_absolute_difference_as_percent_of_the_mean_size": 10.1, "mean_absolute_difference_in_changes_between_members_as_percent_of_their_mean_size": 10.7}, "rev-vdW-DF2 against r²SCAN+rVV10": {"on_each_member's_sign": {"agree": 3, "disagree": 0}, "on_each_pair's_order": {"agree": 2, "disagree": 0, "too_close_to_tell": 1}, "mean_difference": -0.01, "mean_absolute_difference_as_percent_of_the_mean_size": 8.0, "mean_absolute_difference_in_changes_between_members_as_percent_of_their_mean_size": 16.1}, "RPBE against r²SCAN+rVV10": {"on_each_member's_sign": {"agree": 3, "disagree": 0}, "on_each_pair's_order": {"agree": 2, "disagree": 0, "too_close_to_tell": 1}, "mean_difference": -0.297, "mean_absolute_difference_as_percent_of_the_mean_size": 64.5, "mean_absolute_difference_in_changes_between_members_as_percent_of_their_mean_size": 10.7}}}]}